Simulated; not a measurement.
{"formula": "MnGeO4", "space_group": "I4_1md", "property": "magnetic ground state among collinear orders", "method": {"name": "r²SCAN+U (U = 1.7 eV on Mn)", "program": "dft", "known_error": "On oxides and halides with a U in our tests, it told rightly whether a magnet has a net moment or is an antiferromagnet in 158 of 184, missed measured ordered moments by 0.3 μB on average, and gave an order to 10 of 11 that really have none. Its competing phases and elements may have used one too. Put on one zero, their energies agreed within 0.13 meV per atom in nine of ten, but about one magnetic run in fifty ended in another state."}, "notes": ["The moments are spins alone, and a site's is that within a sphere whose radius is about 0.4 of its atom's shortest bond.", "In our tests on oxides, the gap in r²SCAN with a U missed measured ones by 0.5 eV on average, and was about as often too wide as too narrow."], "caution": "Some of these results are doubtful; see the notes after them.", "structure": {"cell": {"a": 6.217, "c": 5.774}, "sites": [["Mn", "4a", 0, 0, 0], ["Ge", "4a", 0, 0, 0.4986], ["O", "8b", 0, 0.3058, 0.5012], ["O", "8b", 0, 0.3062, 0.9983]], "relaxed_in": "r²SCAN+U (U = 1.7 eV on Mn)", "starting_structure": "a calculated one from the Alexandria database"}, "values": {"magnetic_order": "antiferromagnetic", "kind_of_order_is_decided_in_this_method": true, "net_moment_μB_per_formula_unit": 0.0, "site_moments_μB": {"Mn": [2.57, -2.57]}, "list_of_orders": [{"order": "the ground state's order (spins opposed in 3/4 of the Mn–Mn pairs at 3.43 Å and half at 5.26 Å)", "energy_meV_per_magnetic_atom": -13.5}, {"order": "spins opposed in all of the Mn–Mn pairs at 3.43 Å and none at 5.26 Å", "energy_meV_per_magnetic_atom": -10.8}, {"order": "spins opposed in half of the Mn–Mn pairs at 3.43 Å and half at 5.26 Å", "energy_meV_per_magnetic_atom": -9.1}, {"order": "spins opposed in half of the Mn–Mn pairs at 3.43 Å and all at 5.26 Å", "energy_meV_per_magnetic_atom": -8.3}, {"order": "parallel spins", "energy_meV_per_magnetic_atom": 0}]}, "ground_state": {"method": "r²SCAN+U", "program": "dft", "energy_above_hull_meV_per_atom": 1}, "notes_on_the_results": {"notes": ["By their coarse meshes of k-points, the list's energies can be several meV off.", "Spins are opposed in 3/4 of the Mn–Mn pairs at 3.43 Å. The spins form (101) layers 1.1 to 3.2 Å apart, two up and two down.", "This is the lowest state found from seven collinear starts. The list's distances and energies, per Mn, are from rougher runs with fewer k-points, on the structure relaxed from parallel spins. With the two compared states relaxed and with the full k-points, this state lies 14.0 meV per Mn below parallel spins. The list leaves out further states, from −2.7 up."]}}